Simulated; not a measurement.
{"formula": "LiEu2", "space_group": "I4/mmm", "property": "plasma frequency and Fermi velocity", "method": {"name": "r²SCAN", "program": "The DFT code and BoltzTraP2 26.3.1", "known_error": "In our tests on 28 metals, its plasma frequencies missed the measured ones by 13% in the median and were mostly too high, most of all in the magnets Fe and FeSn, at 1.7 and 2.6 times the measured."}, "notes": ["BoltzTraP2 interpolated the bands from 1598 irreducible k-points. The sums over the Fermi surface are at 300 K, without spin–orbit coupling. The plasma frequency is Drude's, unscreened. All electrons are taken to have one mean free path λ, which isn't calculated. Correlations that make electrons heavier are left out.", "These are the figures of the magnetic order that is given, and can change much with that order.", "The remaining notes are on the crystal's structure and ground state.", "r²SCAN puts Eu's filled 4f levels too high, which narrows the gap of a compound of divalent Eu or closes it, and its volume can be 5% too small.", "r²SCAN can choose the wrong magnetic order in a metal."], "values": {"plasma_frequency_eV": 1.97, "rms_fermi_velocity_1e5_m_per_s": 2.12, "resistivity_times_mean_free_path_1e-16_ohm_m2": 30.1, "lowest_plasma_frequency_eV": 0.88, "highest_plasma_frequency_eV": 2.33, "resistivity_times_mean_free_path_along_best_axis_1e-16_ohm_m2": 21.6, "resistivity_times_mean_free_path_along_worst_axis_1e-16_ohm_m2": 136}, "structure": {"cell": {"a": 4.026, "c": 13.273}, "sites": [["Li", "2a", 0, 0, 0], ["Eu", "4e", 0, 0, 0.3428]], "relaxed_in": "r²SCAN", "starting_structure": "a calculated one from the Alexandria database"}, "ground_state": {"method": "r²SCAN", "program": "dft", "energy_above_hull_meV_per_atom": 9, "magnetic_order": "antiferromagnetic"}, "notes_on_the_results": {"notes": ["The plasma frequency is 2.33 eV in the ab plane and 0.88 along c, with a root mean square of 1.97. On their own k-mesh, these sums have 1.18 states per eV and atom at the Fermi level.", "The resistivity times λ is 21.6 × 10⁻¹⁶ Ω m² in the ab plane and 136 along c, with a harmonic mean of 30.1."]}, "run_times": {"this_property": ["r²SCAN single point with band energies, 10 runs (6 atoms, 432 k-points, spin-polarised): from 15 s (bands at 243 k-points) to 74 s (bands at 320 k-points) on 16 vCPUs, summing to 4.9 min.", "BoltzTraP2, band interpolation and Boltzmann transport, 5 runs (6 atoms, 28 bands): from 4 s (50 irreducible k-points) to 26 s (1,598 irreducible k-points) on 4 vCPUs (AMD EPYC), summing to 51 s.", "Together these used 81 vCPU-minutes."]}}